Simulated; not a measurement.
{"formula": "LiH", "space_group": "Fm-3m", "property": "the elastic constants, and the bulk, shear and Young's moduli", "method": {"name": "small strains, starting from the crystal as relaxed in r²SCAN+rVV10", "program": "our DFT code", "run_in": "r²SCAN+rVV10", "as_run": ["Our DFT code strained the relaxed crystal, in r²SCAN+rVV10."], "in_general": "The cell is strained slightly along each independent direction, its atoms are relaxed, and the elastic constants are read from the stresses, in the ground state's own method and magnetic order. The moduli are Hill's means for a dense polycrystal at 0 K. They say how a perfect crystal gives at first, and nothing of when it yields or breaks. Our DFT code, VASP or ABINIT gives the forces and stresses, and our own scripts fit the constants to them. Outside our DFT code they also relax the atoms, and they correct VASP's stress for its cutoff."}, "notes": ["Our DFT code strained the relaxed crystal, in r²SCAN+rVV10."], "values": {"bulk_modulus_in_GPa": 37, "shear_modulus_in_GPa": 45, "Young's_modulus_in_GPa": 96}, "structure": {"cell": {"a": 3.998}, "sites": [["Li", "4a", 0, 0, 0], ["H", "4b", 0.5, 0.5, 0.5]], "relaxed_in": "r²SCAN+rVV10", "starting_structure": "a measured one, of the deuterated compound, from the Crystallography Open Database"}, "notes_on_the_results": {"notes": ["Elastic constants in GPa (atoms relaxed under strains of about 1%): C₁₁ = 85.5, C₁₂ = 12.2, C₄₄ = 51.8.", "A polycrystal, by Hill's mean: bulk modulus 36.6 GPa, shear modulus 45.1 GPa, Young's modulus 95.9 GPa, Poisson's ratio 0.06."]}, "run_times": {"this_calculation": ["Our DFT code, r²SCAN+rVV10 relaxation in a fixed cell for the elastic constants, 2 runs (2 atoms, 10×10×10 k-mesh, 1 step): 2 s each on 4 vCPUs (Intel Xeon)."]}}